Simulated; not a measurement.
{"formula": "Ca2BN2Cl", "space_group": "R-3m", "property": "spin–orbit splittings at the band edges", "method": {"name": "r²SCAN with spin–orbit coupling", "program": "dft", "known_error": "In our tests on 11 semiconductors with no atom heavier than tellurium, r²SCAN's split-off energies were typically 5% under the measured ones (in Carrier and Wei, arXiv:cond-mat/0403409), while its gaps are usually too narrow, and its spin splittings have had only one test against measurement (Sakano et al., arXiv:1205.3005)."}, "notes": ["The bands, and so the gap, were made self-consistent with spin–orbit coupling, with no atom moved.", "The crystal has an inversion, which with time reversal keeps every level twofold, so no band's spins are split.", "Coordinates of k are in the reciprocal axes of the conventional cell.", "The remaining notes are on the crystal's structure and ground state.", "The gap in r²SCAN is typically 20 to 30% too narrow, by our tests."], "values": {"r²SCAN_gap_without_the_coupling_eV": 3.53, "r²SCAN_gap_with_the_coupling_eV": 3.53, "valence_top_at": "zone-boundary point k = (0.5, 0, 0.5)", "conduction_bottom_at": "Γ", "valence_spin_splitting_meV": 0, "valence_spin_splitting_coefficient_α_eV_Å": 0, "conduction_spin_splitting_meV": 0, "conduction_spin_splitting_coefficient_α_eV_Å": 0}, "measured": ["Measured on Ca2BN2Cl (Pnma): band gap 3.99 eV (powder, diffuse reflectance)."], "structure": {"cell": {"a": 3.817, "c": 25.041}, "sites": [["Ca", "6c", 0, 0, 0.2477], ["B", "3a", 0, 0, 0], ["N", "6c", 0, 0, 0.0535], ["Cl", "3b", 0, 0, 0.5]], "relaxed_in": "r²SCAN", "starting_structure": "a calculated one from the Open Quantum Materials Database"}, "ground_state": {"method": "r²SCAN", "program": "dft", "energy_above_hull_meV_per_atom": 0, "magnetic_order": "none"}, "notes_on_the_results": {"notes": ["Without the coupling, neither edge is a threefold level that lies clear of the other bands, so no split-off energy is given."]}, "run_times": {"this_property": ["r²SCAN+SOC single point with band energies (6 atoms, 100 k-points, with a search for the band edges over many further k-points): 6 s on 16 vCPUs (Intel Xeon)."]}}